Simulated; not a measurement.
{"formula": "La3CuSiS7", "space_group": "P6_3", "property": "refractive index and optical absorption", "method": {"name": "r²SCAN by independent particles, moved to HSE06's gap, without excitons, local fields, phonons or spin–orbit coupling", "program": "dft", "known_error": "In our tests on 54 crystals with direct gaps over 1.2 eV, it missed the refractive index measured below the gap by 3% on average, while Abbe numbers were about a quarter too high, and absorption near the edge was often only half the measured."}, "notes": ["r²SCAN misplaces the f levels of La, so the transitions from or to them are unreliable.", "The onsets share the error of HSE06's gap. In our tests on 80 compounds of Cu or Ag, HSE06 missed the measured gap by 0.35 eV on average, and was usually too narrow.", "Coordinates of k are in the reciprocal axes of the conventional cell.", "The remaining notes are on the crystal's structure and ground state.", "r²SCAN puts Cu's and Ag's filled d levels too high, so such a compound's gap is typically 0.6 to 1.1 eV too narrow, and can close."], "structure": {"cell": {"a": 10.358, "c": 5.851}, "sites": [["La", "6c", 0.1233, 0.3568, 0], ["Cu", "2a", 0, 0, 0.0223], ["Si", "2b", "1/3", "2/3", 0.4138], ["S", "2b", "1/3", "2/3", 0.7732], ["S", "6c", 0.0843, 0.2466, 0.5135], ["S", "6c", 0.1161, 0.5899, 0.2752]], "relaxed_in": "r²SCAN", "starting_structure": "a calculated one from the Materials Project"}, "values": {"refractive_index_at_long_wavelengths": 2.51, "electronic_permittivity": 6.28, "refractive_index_at_589_nm": 2.66, "refractive_index_at_589_nm_by_polarisation": {"across c": 2.69, "along c": 2.59}, "birefringence_at_long_wavelengths": 0.079, "birefringence_at_589_nm": 0.103, "abbe_number": 13, "onset_of_direct_absorption_at_1_per_μm_eV": 3.02, "onset_above_band_gap_eV": 0.35, "onset_of_direct_absorption_at_10_per_μm_eV": 3.51, "direct_absorption_at_589_nm_per_μm": 0, "efficiency_of_an_ideal_solar_cell_0.5_μm_thick_by_direct_absorption_percent": 3.8}, "ground_state": {"method": "r²SCAN", "program": "dft", "energy_above_hull_meV_per_atom": 0, "magnetic_order": "none"}, "notes_on_the_results": {"notes": ["Every transition is moved up by 0.67 eV, which makes the least direct gap 2.82 eV, as in HSE06. The band gap in HSE06 is 2.67 eV, and without phonons nothing is absorbed between the two.", "The transition across r²SCAN's least direct gap, at a point near k = (0.37, 0.21, 0), is weak: its Kane energy 2|p|²/m is 0.02 eV, as a mean over polarisations (0.03 across c and 0.00 along c). The first transition at that point whose mean Kane energy is 1 eV or more lies 1.12 eV higher.", "Some polarisation reaches 1 per μm at 2.99 eV, and at 3.35 eV all of them do, a spread of 0.37 eV. By axis, it is first reached at 2.99 eV across c and 3.35 eV along c. In between, the strongest absorption falls back to 1.1 per μm, at 3.30 eV.", "Up to 10 eV, the mean ε₂, smoothed, has peaks of 6.5 at 4.1 eV and 9.3 at 6.9 eV.", "Sunlight (AM1.5G) offers 4.3 mA/cm² above the band gap of 2.67 eV, of which a film 500 nm thick on a mirror, with no reflection at its front, absorbs 1.8 by direct transitions. With only the radiative loss of a perfect absorber with that gap, a film's efficiency would be 3.8%."]}, "run_times": {"this_property": ["HSE06 single point with band energies (24 atoms, 36 k-points, bands at 2 k-points): 63 s on 32 vCPUs (Intel Xeon).", "r²SCAN single point with independent-particle optics, 2 runs (24 atoms, 45 k-points): 60 s (1 k-point for the optics, 112 empty bands) and 19 min (173 empty bands) on 4 vCPUs (AMD EPYC).", "Together these used 1.9 vCPU-hours."]}}